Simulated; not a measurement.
{"formula": "CuNbO3", "space_group": "P-1", "property": "spin–orbit splittings at the band edges", "method": {"name": "r²SCAN with spin–orbit coupling", "program": "dft", "known_error": "In our tests on 11 semiconductors with no atom heavier than tellurium, r²SCAN's split-off energies were typically 5% under the measured ones (in Carrier and Wei, arXiv:cond-mat/0403409), while its gaps are usually too narrow, and its spin splittings have had only one test against measurement (Sakano et al., arXiv:1205.3005)."}, "notes": ["The bands, and so the gap, were made self-consistent with spin–orbit coupling, with no atom moved.", "The crystal has an inversion, which with time reversal keeps every level twofold, so no band's spins are split.", "Coordinates of k are in the reciprocal axes of the conventional cell.", "The remaining notes are on the crystal's structure and ground state.", "r²SCAN binds monovalent Cu in oxides too weakly against divalent Cu and the metal, by about 0.1 eV for each Cu atom in our test against measurement. So it makes Cu₂O unstable against CuO and Cu, though the real one is stable.", "r²SCAN puts Cu's and Ag's filled d levels too high, so such a compound's gap is typically 0.8 to 1.5 eV too narrow, and can close."], "caution": "The crystal's structure or ground state is in some doubt; see the notes after the results.", "values": {"r²SCAN_gap_without_the_coupling_eV": 1.35, "r²SCAN_gap_with_the_coupling_eV": 1.33, "valence_top_at": "near k = (−0.31, 0.44, 0.08)", "conduction_bottom_at": "near k = (0.42, 0.1, −0.33)", "valence_spin_splitting_meV": 0, "valence_spin_splitting_coefficient_α_eV_Å": 0, "conduction_spin_splitting_meV": 0, "conduction_spin_splitting_coefficient_α_eV_Å": 0}, "measured": ["Measured on NbCuO3 (C2/m): band gap 2.0 eV.", "Measured on CuNbO3 (phase not stated): band gap 2.0 eV (approximate)."], "structure": {"cell": {"a": 5.219, "b": 5.282, "c": 5.474, "alpha": 99.1, "beta": 104.48, "gamma": 116.24}, "sites": [["Cu", "2i", 0.2363, 0.2837, 0.0824], ["Nb", "2i", 0.1628, 0.8161, 0.4626], ["O", "2i", 0.0624, 0.4182, 0.3048], ["O", "2i", 0.2063, 0.1747, 0.7271], ["O", "2i", 0.4135, 0.0692, 0.2952]], "relaxed_in": "r²SCAN", "starting_structure": "a calculated one from the Alexandria database"}, "ground_state": {"method": "r²SCAN", "program": "dft", "energy_above_hull_meV_per_atom": 82, "magnetic_order": "none"}, "notes_on_the_results": {"notes": ["Without the coupling, neither edge is a threefold level that lies clear of the other bands, so no split-off energy is given.", "The remaining notes are on the crystal's structure and ground state.", "Another structure of this formula, a measured one (COD 1530352) in space group C2/m, lies 49 meV per atom below the crystal."]}, "run_times": {"this_property": ["r²SCAN+SOC single point with band energies (10 atoms, 96 k-points, with a search for the band edges over many further k-points): 11 s on 16 vCPUs (AMD EPYC)."]}}